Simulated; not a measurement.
{"formula": "HfNb2Pd5Pt4", "space_group": "I4/mmm", "property": "relaxed structure and formation energy", "method": {"name": "r²SCAN", "program": "dft", "known_error": "On alloys and other crystals with few anions or none in our tests, it missed measured formation enthalpies by 0.05 eV per atom and volumes by 1.5% on average. Its competing phases and elements may have used any of our builds. Put on one zero, their energies agreed within 0.13 meV per atom in nine of ten, but about one magnetic run in fifty ended in another state."}, "notes": ["A learned potential took the relaxation's first steps, and DFT finished it. No distortion of lower symmetry was looked for, except any that an order of spins or orbitals brings, so the crystal may be unstable against one.", "The values with spin–orbit coupling rest on a further run, with no atom moved. All the others leave it out.", "The hull is built from a list of measured and predicted phases of these elements, in the same method. Most of those were relaxed by a learned potential and then loosely by DFT, which in a few left the potential's cell as it was.", "In our tests the cohesive energies of 22 transition metals missed by 0.4 eV per atom on average, and a compound carries its elements' errors in proportion.", "The states at the Fermi level are averaged over about 0.1 eV.", "A label such as Pd1 counts that element's sites, in the structure's order.", "Our list of phases has no other structure of this formula, so none was compared."], "values": {"formation_energy_eV_per_atom": -0.721, "energy_above_hull_meV_per_atom": 27, "cohesive_energy_eV_per_atom": 5.93, "band_gap_eV": 0.0, "states_at_fermi_level_per_eV_per_atom": 0.4, "unenhanced_sommerfeld_coefficient_mJ_per_K2_per_mol_of_atoms": 0.94, "density_g_per_cm3": 14.86, "volume_Å3_per_atom": 15.62, "magnetic_order": "none", "formation_energy_with_spin_orbit_eV_per_atom": -0.712, "band_gap_with_spin_orbit_eV": 0.0, "states_at_fermi_level_with_spin_orbit_per_eV_per_atom": 0.4, "dimensions_of_bonding": 3, "is_polar": false, "nearest_neighbours_Å": {"Nb–Pt": 2.76, "Pd–Pd": 2.78, "Hf–Pd": 2.79}, "neighbours": {"Hf": "4 Pd at 2.79 Å and 8 Pt at 2.86 Å [cuboctahedron]", "Nb": "4 Pt at 2.76 Å and 8 Pd (4 at 2.79 and 4 at 2.82 Å) [cuboctahedron]", "Pd1": "4 Hf at 2.79 Å and 8 Pt at 2.86 Å [cuboctahedron]", "Pd2": "8 Pd (4 at 2.78 and 4 at 2.79 Å) and 4 Nb at 2.82 Å [cuboctahedron]", "Pd3": "4 Pd at 2.78 Å, 4 Nb at 2.79 Å and 4 Pt at 2.80 Å [cuboctahedron]", "Pt": "2 Nb at 2.76 Å, 4 Pt at 2.79 Å, 4 Pd (2 at 2.80 and 2 at 2.86 Å) and 2 Hf at 2.86 Å [cuboctahedron]"}, "shortest_distances_of_other_pairs_Å": {"Hf–Hf": 3.95, "Nb–Nb": 3.95}, "lowest_mixture_of_other_formulas": [{"formula": "NbPdPt2", "space_group": "Pmmn", "share_of_atoms": 0.667, "formation_energy_eV_per_atom": -0.683, "structure_is_by_analogy": true}, {"formula": "HfPd3", "space_group": "P6_3/mmc", "share_of_atoms": 0.333, "formation_energy_eV_per_atom": -0.881, "structure_is_from": "the Materials Project"}], "energy_above_that_mixture_meV_per_atom": 27}, "structure": {"cell": {"a": 3.947, "c": 24.061}, "sites": [["Hf", "2a", 0, 0, 0], ["Nb", "4e", 0, 0, 0.3336], ["Pd", "2b", 0, 0, 0.5], ["Pd", "4d", 0, 0.5, 0.25], ["Pd", "4e", 0, 0, 0.1685], ["Pt", "8g", 0, 0.5, 0.0861]], "relaxed_in": "r²SCAN", "before_relaxation": {"source": "a calculated one, made by putting other elements into a structure from the Materials Project or the Crystallography Open Database and relaxing it with the learned potential PET-OMat", "space_group": "I4/mmm", "cell": {"a": 3.983, "c": 24.133}, "sites": [["Hf", "2a", 0, 0, 0], ["Nb", "4e", 0, 0, 0.3335], ["Pd", "2b", 0, 0, 0.5], ["Pd", "4d", 0, 0.5, 0.25], ["Pd", "4e", 0, 0, 0.168], ["Pt", "8g", 0, 0.5, 0.0857]]}}, "notes_on_the_results": {"notes": ["The formation energy is relative to hcp Hf, bcc Nb, fcc Pd (ferromagnetic in r²SCAN, unlike the real metal; the moments lower that metal by about 10 meV per Pd atom) and fcc Pt.", "No lower state came from starting with parallel or opposed spins."]}, "run_times": {"relaxation_and_ground_state": ["r²SCAN single point, 8 runs (12 atoms): from 12 s (200 k-points, light settings) to 34 s (484 k-points) on 4 vCPUs (AMD EPYC), summing to 3.0 min.", "r²SCAN single point, 4 runs (24 atoms, 100 k-points, spin-polarised, light settings): 19 to 35 s each on 16 vCPUs (AMD EPYC), summing to 1.8 min.", "r²SCAN relaxation (12 atoms, 200 k-points, 5 steps): 9 s on 16 vCPUs (AMD EPYC).", "r²SCAN single point with band energies (12 atoms, 256 k-points, bands at 119 k-points): 14 s on 16 vCPUs (AMD EPYC).", "r²SCAN single point with density of states (12 atoms, 144 k-points, 1,152-point k-mesh for the density of states): 7 s on 16 vCPUs (AMD EPYC).", "r²SCAN+SOC single point with density of states (12 atoms, 144 k-points, 1,152-point k-mesh for the density of states): 31 s on 16 vCPUs (AMD EPYC).", "Together these used 57 vCPU-minutes."]}}